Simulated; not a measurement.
{"formula": "Sr2VO4", "space_group": "P2_1/c", "property": "infrared spectrum", "method": {"name": "r²SCAN+U (U = 1 eV on V), from the harmonic vibrations at Γ and the Born charges, with those charges from Berry phases, and with the electronic permittivity in HSE06", "program": "dft", "known_error": "In our tests of r²SCAN on 200 measured infrared and Raman lines of 41 crystals, half of the frequencies were within 1.6% and nine in ten within 7%, soft ones worst, but no intensity was compared with a measurement; none of those tests was on a magnet."}, "notes": ["In our tests HSE06's electronic permittivity was 5% below the measured one in MnO, and 7 to 25% below PBEsol+U's in four oxides.", "By symmetry, the optical modes are 21Ag + 21Bg, seen in Raman spectra alone; and 20Au + 19Bu, seen in infrared spectra alone.", "Only a few kinds of bond are examined in naming a mode's motion, so it may also stretch others.", "The lines are at their harmonic, transverse frequencies. Stability away from Γ wasn't calculated. Intensities are areas, averaged over directions and for a mole of the formula as it's written. A relative one has the largest as 100, and is null where symmetry forbids the line. Brackets give the direction of the field that is absorbed. Only the main shares of the kinetic energy are given.", "The remaining notes are on the crystal's structure and ground state.", "r²SCAN+U can choose the wrong magnetic order, or give one to a crystal that really has none.", "A U can give moments to a compound with one d electron that really has none, as it does the metal SrVO₃, and VO₂, whose ions really pair."], "caution": "The crystal's structure or ground state is in some doubt; see the notes after the results.", "values": {"infrared_active_lines": 39, "strongest_line_cm-1": 645, "its_intensity_km_per_mol": 1098, "total_intensity_km_per_mol": 5432, "highest_polar_longitudinal_frequency_cm-1": 836, "lines": [{"frequency_cm-1": 71, "symmetry": "Au (∥ b)", "relative_intensity": 0, "raman_active": false, "kinetic_energy": "Sr 68%, O 23%"}, {"frequency_cm-1": 73, "symmetry": "Bg", "relative_intensity": null, "raman_active": true, "kinetic_energy": "Sr 72%"}, {"frequency_cm-1": 76, "symmetry": "Bu (⊥ b)", "relative_intensity": 0, "raman_active": false, "kinetic_energy": "Sr 57%, O 22%, V 21%"}, {"frequency_cm-1": 86, "symmetry": "Ag", "relative_intensity": null, "raman_active": true, "kinetic_energy": "Sr 83%"}, {"frequency_cm-1": 88, "symmetry": "Bg", "relative_intensity": null, "raman_active": true, "kinetic_energy": "Sr 77%"}, {"frequency_cm-1": 90, "symmetry": "Ag", "relative_intensity": null, "raman_active": true, "kinetic_energy": "Sr 61%, O 27%"}, {"frequency_cm-1": 92, "symmetry": "Au (∥ b)", "relative_intensity": 3, "raman_active": false, "kinetic_energy": "Sr 79%, O 20%"}, {"frequency_cm-1": 99, "symmetry": "Au (∥ b)", "relative_intensity": 0, "raman_active": false, "kinetic_energy": "Sr 84%"}, {"frequency_cm-1": 105, "symmetry": "Ag", "relative_intensity": null, "raman_active": true, "kinetic_energy": "Sr 64%, O 19%, V 17%"}, {"frequency_cm-1": 107, "symmetry": "Ag", "relative_intensity": null, "raman_active": true, "kinetic_energy": "Sr 82%"}, {"frequency_cm-1": 110, "symmetry": "Bg", "relative_intensity": null, "raman_active": true, "kinetic_energy": "Sr 70%, V 18%"}, {"frequency_cm-1": 115, "symmetry": "Bg", "relative_intensity": null, "raman_active": true, "kinetic_energy": "Sr 88%"}, {"frequency_cm-1": 120, "symmetry": "Bu (⊥ b)", "relative_intensity": 14, "raman_active": false, "kinetic_energy": "Sr 62%, O 31%"}, {"frequency_cm-1": 125, "symmetry": "Bu (⊥ b)", "relative_intensity": 1, "raman_active": false, "kinetic_energy": "Sr 55%, O 45%"}, {"frequency_cm-1": 127, "symmetry": "Ag", "relative_intensity": null, "raman_active": true, "kinetic_energy": "Sr 88%"}, {"frequency_cm-1": 127, "symmetry": "Ag", "relative_intensity": null, "raman_active": true, "kinetic_energy": "O 53%, Sr 36%"}, {"frequency_cm-1": 132, "symmetry": "Au (∥ b)", "relative_intensity": 0, "raman_active": false, "kinetic_energy": "Sr 76%, O 22%"}, {"frequency_cm-1": 133, "symmetry": "Bg", "relative_intensity": null, "raman_active": true, "kinetic_energy": "Sr 77%"}, {"frequency_cm-1": 138, "symmetry": "Au (∥ b)", "relative_intensity": 0, "raman_active": false, "kinetic_energy": "Sr 92%"}, {"frequency_cm-1": 140, "symmetry": "Bu (⊥ b)", "relative_intensity": 2, "raman_active": false, "kinetic_energy": "O 54%, Sr 43%"}, {"frequency_cm-1": 142, "symmetry": "Ag", "relative_intensity": null, "raman_active": true, "kinetic_energy": "Sr 93%"}, {"frequency_cm-1": 153, "symmetry": "Bu (⊥ b)", "relative_intensity": 6, "raman_active": false, "kinetic_energy": "Sr 71%, O 22%"}, {"frequency_cm-1": 160, "symmetry": "Au (∥ b)", "relative_intensity": 10, "raman_active": false, "kinetic_energy": "O 48%, Sr 40%"}, {"frequency_cm-1": 161, "symmetry": "Bg", "relative_intensity": null, "raman_active": true, "kinetic_energy": "Sr 60%, O 31%"}, {"frequency_cm-1": 168, "symmetry": "Bu (⊥ b)", "relative_intensity": 17, "raman_active": false, "kinetic_energy": "O 67%, Sr 28%"}, {"frequency_cm-1": 173, "symmetry": "Bg", "relative_intensity": null, "raman_active": true, "kinetic_energy": "O 74%, V 19%", "motion": "turns VO₄ groups"}, {"frequency_cm-1": 176, "symmetry": "Au (∥ b)", "relative_intensity": 6, "raman_active": false, "kinetic_energy": "O 59%, V 32%", "motion": "shifts VO₄ groups"}, {"frequency_cm-1": 179, "symmetry": "Ag", "relative_intensity": null, "raman_active": true, "kinetic_energy": "O 60%, V 32%", "motion": "shifts VO₄ groups"}, {"frequency_cm-1": 179, "symmetry": "Bu (⊥ b)", "relative_intensity": 17, "raman_active": false, "kinetic_energy": "Sr 60%, O 34%"}, {"frequency_cm-1": 183, "symmetry": "Au (∥ b)", "relative_intensity": 19, "raman_active": false, "kinetic_energy": "O 53%, Sr 37%"}, {"frequency_cm-1": 187, "symmetry": "Ag", "relative_intensity": null, "raman_active": true, "kinetic_energy": "O 54%, Sr 26%, V 21%"}, {"frequency_cm-1": 193, "symmetry": "Bg", "relative_intensity": null, "raman_active": true, "kinetic_energy": "O 57%, Sr 28%"}, {"frequency_cm-1": 197, "symmetry": "Au (∥ b)", "relative_intensity": 2, "raman_active": false, "kinetic_energy": "O 62%, V 20%, Sr 18%"}, {"frequency_cm-1": 198, "symmetry": "Bg", "relative_intensity": null, "raman_active": true, "kinetic_energy": "O 45%, Sr 41%"}, {"frequency_cm-1": 201, "symmetry": "Ag", "relative_intensity": null, "raman_active": true, "kinetic_energy": "O 73%, Sr 20%", "motion": "turns VO₄ groups"}, {"frequency_cm-1": 203, "symmetry": "Bu (⊥ b)", "relative_intensity": 23, "raman_active": false, "kinetic_energy": "O 46%, Sr 35%, V 20%"}, {"frequency_cm-1": 208, "symmetry": "Ag", "relative_intensity": null, "raman_active": true, "kinetic_energy": "O 46%, V 33%, Sr 21%", "motion": "shifts VO₄ groups"}, {"frequency_cm-1": 210, "symmetry": "Bu (⊥ b)", "relative_intensity": 5, "raman_active": false, "kinetic_energy": "Sr 49%, O 46%"}, {"frequency_cm-1": 212, "symmetry": "Au (∥ b)", "relative_intensity": 1, "raman_active": false, "kinetic_energy": "O 60%, V 25%, Sr 15%"}, {"frequency_cm-1": 213, "symmetry": "Bg", "relative_intensity": null, "raman_active": true, "kinetic_energy": "O 40%, Sr 33%, V 27%", "motion": "shifts VO₄ groups"}, {"frequency_cm-1": 229, "symmetry": "Bg", "relative_intensity": null, "raman_active": true, "kinetic_energy": "O 66%, Sr 19%, V 15%"}, {"frequency_cm-1": 235, "symmetry": "Au (∥ b)", "relative_intensity": 0, "raman_active": false, "kinetic_energy": "O 85%", "motion": "turns VO₄ groups"}, {"frequency_cm-1": 238, "symmetry": "Bu (⊥ b)", "relative_intensity": 2, "raman_active": false, "kinetic_energy": "O 84%", "motion": "turns VO₄ groups"}, {"frequency_cm-1": 238, "symmetry": "Ag", "relative_intensity": null, "raman_active": true, "kinetic_energy": "O 87%", "motion": "turns VO₄ groups"}, {"frequency_cm-1": 245, "symmetry": "Bg", "relative_intensity": null, "raman_active": true, "kinetic_energy": "O 83%", "motion": "turns VO₄ groups"}, {"frequency_cm-1": 263, "symmetry": "Au (∥ b)", "relative_intensity": 0, "raman_active": false, "kinetic_energy": "O 84%", "motion": "bends VO₄ groups"}, {"frequency_cm-1": 266, "symmetry": "Ag", "relative_intensity": null, "raman_active": true, "kinetic_energy": "O 90%", "motion": "bends VO₄ groups"}, {"frequency_cm-1": 266, "symmetry": "Bu (⊥ b)", "relative_intensity": 2, "raman_active": false, "kinetic_energy": "O 76%, V 20%", "motion": "bends VO₄ groups"}, {"frequency_cm-1": 284, "symmetry": "Bg", "relative_intensity": null, "raman_active": true, "kinetic_energy": "O 83%", "motion": "bends VO₄ groups"}, {"frequency_cm-1": 297, "symmetry": "Bu (⊥ b)", "relative_intensity": 16, "raman_active": false, "kinetic_energy": "O 64%, V 34%", "motion": "bends VO₄ groups"}, {"frequency_cm-1": 306, "symmetry": "Au (∥ b)", "relative_intensity": 7, "raman_active": false, "kinetic_energy": "O 87%", "motion": "bends VO₄ groups"}, {"frequency_cm-1": 322, "symmetry": "Ag", "relative_intensity": null, "raman_active": true, "kinetic_energy": "O 87%", "motion": "bends VO₄ groups"}, {"frequency_cm-1": 326, "symmetry": "Bu (⊥ b)", "relative_intensity": 7, "raman_active": false, "kinetic_energy": "O 73%, V 25%", "motion": "bends VO₄ groups"}, {"frequency_cm-1": 328, "symmetry": "Bg", "relative_intensity": null, "raman_active": true, "kinetic_energy": "O 89%", "motion": "bends VO₄ groups"}, {"frequency_cm-1": 331, "symmetry": "Au (∥ b)", "relative_intensity": 0, "raman_active": false, "kinetic_energy": "O 76%, V 22%", "motion": "bends VO₄ groups"}, {"frequency_cm-1": 343, "symmetry": "Ag", "relative_intensity": null, "raman_active": true, "kinetic_energy": "O 87%", "motion": "bends VO₄ groups"}, {"frequency_cm-1": 344, "symmetry": "Au (∥ b)", "relative_intensity": 0, "raman_active": false, "kinetic_energy": "O 85%", "motion": "bends VO₄ groups"}, {"frequency_cm-1": 355, "symmetry": "Bg", "relative_intensity": null, "raman_active": true, "kinetic_energy": "O 96%", "motion": "bends VO₄ groups"}, {"frequency_cm-1": 361, "symmetry": "Bu (⊥ b)", "relative_intensity": 10, "raman_active": false, "kinetic_energy": "O 89%", "motion": "bends VO₄ groups"}, {"frequency_cm-1": 363, "symmetry": "Au (∥ b)", "relative_intensity": 12, "raman_active": false, "kinetic_energy": "O 80%, V 19%", "motion": "bends VO₄ groups"}, {"frequency_cm-1": 368, "symmetry": "Bg", "relative_intensity": null, "raman_active": true, "kinetic_energy": "O 87%", "motion": "bends VO₄ groups"}, {"frequency_cm-1": 376, "symmetry": "Ag", "relative_intensity": null, "raman_active": true, "kinetic_energy": "O 82%, V 17%", "motion": "bends VO₄ groups"}, {"frequency_cm-1": 381, "symmetry": "Bg", "relative_intensity": null, "raman_active": true, "kinetic_energy": "O 78%, V 16%", "motion": "bends VO₄ groups"}, {"frequency_cm-1": 382, "symmetry": "Ag", "relative_intensity": null, "raman_active": true, "kinetic_energy": "O 84%", "motion": "bends VO₄ groups"}, {"frequency_cm-1": 382, "symmetry": "Bu (⊥ b)", "relative_intensity": 2, "raman_active": false, "kinetic_energy": "O 82%, V 16%", "motion": "bends VO₄ groups"}, {"frequency_cm-1": 601, "symmetry": "Ag", "relative_intensity": null, "raman_active": true, "kinetic_energy": "O 76%, V 24%", "motion": "stretches V–O antisymmetrically"}, {"frequency_cm-1": 629, "symmetry": "Bu (⊥ b)", "relative_intensity": 74, "raman_active": false, "kinetic_energy": "O 79%, V 21%", "motion": "stretches V–O antisymmetrically"}, {"frequency_cm-1": 636, "symmetry": "Au (∥ b)", "relative_intensity": 20, "raman_active": false, "kinetic_energy": "O 73%, V 27%", "motion": "stretches V–O antisymmetrically"}, {"frequency_cm-1": 638, "symmetry": "Bg", "relative_intensity": null, "raman_active": true, "kinetic_energy": "O 74%, V 25%", "motion": "stretches V–O antisymmetrically"}, {"frequency_cm-1": 645, "symmetry": "Bu (⊥ b)", "relative_intensity": 100, "raman_active": false, "kinetic_energy": "O 71%, V 29%", "motion": "stretches V–O antisymmetrically"}, {"frequency_cm-1": 651, "symmetry": "Ag", "relative_intensity": null, "raman_active": true, "kinetic_energy": "O 70%, V 30%", "motion": "stretches V–O antisymmetrically"}, {"frequency_cm-1": 663, "symmetry": "Bg", "relative_intensity": null, "raman_active": true, "kinetic_energy": "O 70%, V 29%", "motion": "stretches V–O antisymmetrically"}, {"frequency_cm-1": 689, "symmetry": "Au (∥ b)", "relative_intensity": 74, "raman_active": false, "kinetic_energy": "O 75%, V 24%", "motion": "stretches V–O antisymmetrically"}, {"frequency_cm-1": 711, "symmetry": "Bu (⊥ b)", "relative_intensity": 12, "raman_active": false, "kinetic_energy": "O 79%, V 21%", "motion": "stretches V–O"}, {"frequency_cm-1": 713, "symmetry": "Ag", "relative_intensity": null, "raman_active": true, "kinetic_energy": "O 71%, V 29%", "motion": "stretches V–O antisymmetrically"}, {"frequency_cm-1": 722, "symmetry": "Au (∥ b)", "relative_intensity": 9, "raman_active": false, "kinetic_energy": "O 76%, V 23%", "motion": "stretches V–O antisymmetrically"}, {"frequency_cm-1": 739, "symmetry": "Bg", "relative_intensity": null, "raman_active": true, "kinetic_energy": "O 71%, V 28%", "motion": "stretches V–O antisymmetrically"}, {"frequency_cm-1": 770, "symmetry": "Bg", "relative_intensity": null, "raman_active": true, "kinetic_energy": "O 98%", "motion": "stretches V–O symmetrically"}, {"frequency_cm-1": 770, "symmetry": "Ag", "relative_intensity": null, "raman_active": true, "kinetic_energy": "O 98%", "motion": "stretches V–O symmetrically"}, {"frequency_cm-1": 778, "symmetry": "Au (∥ b)", "relative_intensity": 13, "raman_active": false, "kinetic_energy": "O 97%", "motion": "stretches V–O"}, {"frequency_cm-1": 784, "symmetry": "Bu (⊥ b)", "relative_intensity": 5, "raman_active": false, "kinetic_energy": "O 93%", "motion": "stretches V–O"}]}, "structure": {"cell": {"a": 5.978, "b": 7.307, "c": 10.887, "beta": 116.88}, "sites": [["Sr", "4e", 0.012, 0.0061, 0.2996], ["Sr", "4e", 0.2965, 0.6536, 0.568], ["V", "4e", 0.3513, 0.218, 0.5835], ["O", "4e", 0.1404, 0.1641, 0.1332], ["O", "4e", 0.2694, 0.5148, 0.0719], ["O", "4e", 0.2783, 0.1619, 0.9249], ["O", "4e", 0.3159, 0.7398, 0.814]], "relaxed_in": "r²SCAN+U (U = 1 eV on V)", "starting_structure": "a guess, made by putting other elements into another crystal's structure, and relaxing or resizing it with learned potentials"}, "ground_state": {"method": "r²SCAN+U", "program": "dft", "energy_above_hull_meV_per_atom": 20, "magnetic_order": "antiferromagnetic", "kind_of_order_is_decided_in_this_method": false}, "notes_on_the_results": {"notes": ["The Born charges, as means over directions and each element's atoms, are 2.61 for Sr, 3.62 for V and −2.21 for O. A line's dipole needn't follow from the mean Born charges, since their principal values run from −3.69 to −1.38 for O.", "The remaining notes are on the crystal's structure and ground state.", "Another structure of this formula, a measured one (COD 1008477) in space group I4/mmm, lies 20 meV per atom below the crystal.", "The magnetic order is undecided, since the lowest states are too close to rank with confidence.", "The gap depends on the order: in r²SCAN+U and on the same k-points, another state, with a net moment of 1.0 μB per formula unit, has a gap that is 0.17 eV narrower."]}, "run_times": {"this_property": ["r²SCAN+U finite-difference Γ-point phonons with their ground state (28 atoms, 72 k-points, spin-polarised): 74 min on 16 vCPUs (Intel Xeon).", "r²SCAN+U single point with Berry-phase polarisation, 43 runs (28 atoms, 140 k-points, spin-polarised): 77 s to 5.0 min each on 16 vCPUs, summing to 1.8 h.", "HSE06 single point (28 atoms, 24 k-points, spin-polarised): 12 min on 16 vCPUs (Intel Xeon).", "HSE06 DFPT permittivity and Born charges with their ground state (28 atoms, 24 k-points, further k-points of its own for the field's response, spin-polarised): 10 min on 32 vCPUs (AMD EPYC).", "Together these used 57 vCPU-hours."]}}